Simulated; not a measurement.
{"series": "HfO2 with 4 X on cation sites, 2 Ge on cation sites and 2 anion vacancies, in a cell of 32 formula units, stress-free", "what_changes": "the element X", "about": "These values are gathered from the members' own records, and the series may have further members that aren't given here. A pair of members is compared in the methods that have both. The methods disagree on it if two put it in opposite orders, each by more than any stated margin, and it's otherwise too close to tell if one is within that margin. Signs are counted likewise. A percentage is null where the mean size is within the margin. Agreement between methods doesn't show that they're right.", "quantities": [{"quantity": "the monoclinic (P2₁/c) phase's energy over the polar phase's, in meV per formula unit", "methods_and_checks": ["DFT, from structures that the learned potential PET-MAD proposed. Each semilocal functional has its own relaxations, and any other method is a single point on those of r²SCAN+rVV10. The nearest checks against measurements follow, for r²SCAN+rVV10. The tetragonal phase's energy over the monoclinic's at 0 K, against the heats of that change in hot HfO2 and ZrO2: 28% too high on 2 values (mark 30%); the change is 98% off. This missed our marks. Whether the dopants with which one lab found a high remanent polarisation (Y, La, Sr, Ba, Nd, Sm and Er) favour polar over monoclinic HfO2, at 6.25%, more than those with a low one (Al, Ga, In, Mg, Co and Ni): 42 of 42 pairs go the right way. This met our marks. The order within either group wasn't tested. Which way HfO2's phases move with more Y, Sr, Ba, Mg or Ce, against experiment: 5 of 6 go the right way. This met our marks. The wrong one is Mg's."], "members": [{"member": "Al", "note": "Its own record lists a doubt. The cell that is listed as the polar phase is strongly distorted, and lies 34% of the way to the tetragonal phase.", "r²SCAN": -80.4, "PBEsol": -76.1, "LDA": -67.3, "HSE06": -90.6}, {"member": "Y", "r²SCAN+rVV10": -20.3, "r²SCAN": -33.8, "PBEsol": -36.5, "LDA": -26.2, "HSE06": -39.6}, {"member": "La", "note": "The polar phase isn't kept in LDA. Its own record lists a doubt. The cell that is listed as the polar phase is strongly distorted, and lies 35% of the way to the tetragonal phase. The cell that is listed as the monoclinic phase is strongly distorted, and lies 25% of the way to the polar phase.", "r²SCAN": -0.2, "PBEsol": -6.8, "HSE06": -8.2}, {"member": "Gd", "note": "Its own record lists a doubt. Of two searches for the stress-free monoclinic phase, before any neutral vacancy was added, the less distorted cell was kept, which lay 19% of the way to another phase or variant. The other, at 39%, was 5 meV per formula unit lower in r²SCAN+rVV10.", "r²SCAN+rVV10": 1.6, "r²SCAN": -13.6, "PBEsol": -17.0, "LDA": -5.5, "HSE06": -22.3}]}, {"quantity": "the tetragonal (P4₂/nmc) phase's energy over the polar phase's, in meV per formula unit", "methods_and_checks": ["DFT, from structures that the learned potential PET-MAD proposed. Each semilocal functional has its own relaxations, and any other method is a single point on those of r²SCAN+rVV10. The nearest checks against measurements follow, for r²SCAN+rVV10. The tetragonal phase's energy over the monoclinic's at 0 K, against the heats of that change in hot HfO2 and ZrO2: 28% too high on 2 values (mark 30%); the change is 98% off. This missed our marks. Whether the dopants with which one lab found a high remanent polarisation (Y, La, Sr, Ba, Nd, Sm and Er) favour polar over monoclinic HfO2, at 6.25%, more than those with a low one (Al, Ga, In, Mg, Co and Ni): 42 of 42 pairs go the right way. This met our marks. The order within either group wasn't tested. Which way HfO2's phases move with more Y, Sr, Ba, Mg or Ce, against experiment: 5 of 6 go the right way. This met our marks. The wrong one is Mg's."], "members": [{"member": "Al", "note": "Its own record lists a doubt. The cell that is listed as the polar phase is strongly distorted, and lies 34% of the way to the tetragonal phase. The cell that is listed as tetragonal is so only on average. It has distorted with the cell's own period, and only 41% of the Hf and Zr that could have eight bonds keep them. An undistorted tetragonal phase would lie higher.", "r²SCAN": -75.8, "PBEsol": -70.8, "LDA": -78.5, "HSE06": -80.3}, {"member": "Y", "note": "Its own record lists a doubt. The cell that is listed as tetragonal is so only on average. It has distorted with the cell's own period, and only 62% of the Hf and Zr that could have eight bonds keep them. An undistorted tetragonal phase would lie higher.", "r²SCAN+rVV10": -35.4, "r²SCAN": -29.0, "PBEsol": -32.0, "LDA": -44.7, "HSE06": -32.6}, {"member": "La", "note": "The polar phase isn't kept in LDA. Its own record lists a doubt. The cell that is listed as the polar phase is strongly distorted, and lies 35% of the way to the tetragonal phase. The cell that is listed as tetragonal is so only on average. It has distorted with the cell's own period, and only 21% of the Hf and Zr that could have eight bonds keep them. An undistorted tetragonal phase would lie higher.", "r²SCAN": -38.5, "HSE06": -44.2}, {"member": "Gd", "note": "Its own record lists a doubt. The cell that is listed as tetragonal is so only on average. It has distorted with the cell's own period, and only 46% of the Hf and Zr that could have eight bonds keep them. An undistorted tetragonal phase would lie higher.", "r²SCAN+rVV10": -42.2, "r²SCAN": -35.6, "PBEsol": -38.7, "LDA": -51.9, "HSE06": -39.1}]}, {"quantity": "the polar phase's gap, in eV", "methods_and_checks": ["DFT, from structures that the learned potential PET-MAD proposed. Each semilocal functional has its own relaxations, and any other method is a single point on those of r²SCAN+rVV10. The gap counts a defect's level. The nearest checks against measurements follow. The HSE06 gap, against a film of Hf0.5Zr0.5O2: 6% too high on 1 value (mark 10%). This met our marks."], "members": [{"member": "Al", "note": "Its own record lists a doubt. The cell that is listed as the polar phase is strongly distorted, and lies 34% of the way to the tetragonal phase.", "r²SCAN+rVV10": 4.2, "r²SCAN": 4.28, "PBEsol": 3.6, "LDA": 3.57, "HSE06": 5.38}, {"member": "Y", "r²SCAN+rVV10": 4.25, "r²SCAN": 4.31, "PBEsol": 3.67, "LDA": 3.69, "HSE06": 5.38}, {"member": "La", "note": "The polar phase isn't kept in LDA. Its own record lists a doubt. The cell that is listed as the polar phase is strongly distorted, and lies 35% of the way to the tetragonal phase.", "r²SCAN+rVV10": 4.27, "r²SCAN": 4.29, "PBEsol": 3.7, "HSE06": 5.41}, {"member": "Gd", "r²SCAN+rVV10": 4.13, "r²SCAN": 4.16, "PBEsol": 3.38, "LDA": 3.39, "HSE06": 5.27}], "agreement": {"margin": 0.03, "all methods": {"on_each_member's_sign": {"agree": 4, "disagree": 0}, "on_each_pair's_order": {"agree": 3, "disagree": 0, "too_close_to_tell": 3}}, "r²SCAN against r²SCAN+rVV10": {"on_each_member's_sign": {"agree": 4, "disagree": 0}, "on_each_pair's_order": {"agree": 3, "disagree": 0, "too_close_to_tell": 3}, "mean_difference": 0.0475, "mean_absolute_difference_as_percent_of_the_mean_size": 1.1, "mean_absolute_difference_in_changes_between_members_as_percent_of_their_mean_size": 44.7}, "PBEsol against r²SCAN+rVV10": {"on_each_member's_sign": {"agree": 4, "disagree": 0}, "on_each_pair's_order": {"agree": 5, "disagree": 0, "too_close_to_tell": 1}, "mean_difference": -0.625, "mean_absolute_difference_as_percent_of_the_mean_size": 14.8, "mean_absolute_difference_in_changes_between_members_as_percent_of_their_mean_size": 119.1}, "HSE06 against r²SCAN+rVV10": {"on_each_member's_sign": {"agree": 4, "disagree": 0}, "on_each_pair's_order": {"agree": 3, "disagree": 0, "too_close_to_tell": 3}, "mean_difference": 1.15, "mean_absolute_difference_as_percent_of_the_mean_size": 27.2, "mean_absolute_difference_in_changes_between_members_as_percent_of_their_mean_size": 31.9}, "LDA against r²SCAN+rVV10": {"on_each_member's_sign": {"agree": 3, "disagree": 0}, "on_each_pair's_order": {"agree": 3, "disagree": 0}, "mean_difference": -0.643, "mean_absolute_difference_as_percent_of_the_mean_size": 15.3, "mean_absolute_difference_in_changes_between_members_as_percent_of_their_mean_size": 150.0}}}, {"quantity": "the barrier on the lowest free path found, in meV per formula unit", "methods_and_checks": ["DFT, from structures that the learned potential PET-MAD proposed. Each semilocal functional has its own relaxations, and any other method is a single point on those of r²SCAN+rVV10. A barrier is its top over the starting state, so it leaves out the larger climb from any lower structure on the way. On a free path the rows of atoms needn't reverse in step, so its barrier depends on the cell's size. The main method is r²SCAN+rVV10. The other methods have only the saddle that is highest in the main one. Barriers have no measured values. The nearest checks against measurements follow, for r²SCAN+rVV10. The steepest slope of a uniform reversal's energy against its polarisation, on the route where it's least, against the coercive fields along c of (111) HfO2 films with Ce, Y or Zr: 7.7 times as large on 5 values (mark 50%). This missed our marks. Films switch by nuclei and moving walls."]}]}